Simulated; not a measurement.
{"film": "CoSi", "face": "CoSi(100)", "precursor": "Co(iPr-dad)2", "co_reactants": ["SiH3CH3"], "abbreviations": {"iPr-dad": "1,4-diisopropyl-1,4-diazabutadiene, C8H16N2"}, "about": "A calculated cycle of thermal atomic layer deposition (ALD), in growth on one face of the film itself, so it says nothing of nucleation on another material. Its values are calculated, and use a measurement only where they say so. The precursor and the process may never have been tried, and volatility wasn't calculated. * marks an adsorbed species, (g) a gas and (s) a solid. Formulas show which atoms are joined, and no multiple bonds.", "caveat": "In rev-vdW-DF2's tests of this slab with Cl, CO and an adatom, a finer k-mesh than the energies' moved an energy of adsorption by up to 0.008 eV (0.5%), a wider cell (where the site was the same) by 0.005 eV (0.3%), and more held layers by 0.01 eV (0.7%), where the percentages are of those energies' mean size. The clean slab has no moment in rev-vdW-DF2, but r²SCAN+rVV10 has a magnetic state that is 20 meV an atom lower, which isn't used.", "series": ["Thermal ALD on CoSi(100) with SiH3CH3, in which the metal's precursor changes", "Thermal ALD on CoSi(100) from Co(iPr-dad)2, in which the co-reactant changes", "Thermal ALD from Co(iPr-dad)2 and SiH3CH3, in which the film or its face changes"], "conditions": "Co(iPr-dad)2 at 10 Pa for 2 s, then SiH3CH3 at 100 Pa for 10 s, each followed by 5 s in vacuum.", "method": {"slab": "The slab was cut from the crystal at rev-vdW-DF2's lattice (a = 4.419 Å), and is 7.5 Å thick, with its lowest 50% of atoms held and Co and Si outermost. In rev-vdW-DF2 it had the lowest surface energy, by only 1 to 3%, of 29 endings of 6 low-index faces that aren't polar, each in its smallest cell, at chemical potentials midway between those of the film's equilibria with its two neighbouring solids.", "dft": "Plane-wave PAW DFT in our DFT code. Each adsorbed fragment and each step was calculated alone on a slab about 11 to 14 Å wide. Learned potentials proposed poses and paths, and rev-vdW-DF2 gave the structures and the adsorbates' harmonic vibrations. r²SCAN+rVV10, optB88-vdW and RPBE are single points on those. optB88-vdW is close kin to rev-vdW-DF2, so their agreement shows little. RPBE has no dispersion, and can leave a molecule unbound on those structures, which acts as a false barrier to its landing, so its kinetics means little for bulky precursors. r²SCAN+rVV10 would make this slab a magnet, so for states with a moment it ran without spin, and rev-vdW-DF2's change with spin was added. ", "network": "The steps were listed by rule: the loss of each ligand, the scissions of small fragments, chosen transfers of H and of ligands, and the ways to volatile products. A step outside that list may be faster. A metal complex or silane that any of our cycles doses is taken only in the pose in which it lands, even where a step makes it on the face. Some have a form that is lower by 0.2 to about 2 eV, so such a step can be far too slow. A larger ligand breaks down only by the one or two routes that a rough search with the learned potential PET-MAD found easiest, and takes H in one order. That choice matters: for one Ru precursor, adding other cycles' carbon fragments cut the growth 7 to 600 times, and the precursor's own deposition thousands of times.", "rates": "Harmonic transition-state theory, on the adsorbates' own modes less a saddle's lowest, with those under 50 cm⁻¹ raised to that, and ideal gases with their full entropy. There's no tunnelling, and equivalent paths count once. Diffusion and a molecule's landing in its adsorbed state are assumed to have no barrier. An atom joins or leaves a solid, with no barrier, as a bare adatom. On a flat face a lone one usually lies well above the solid, so the last ligand may leave more easily at a real step or island. A metal atom can also do so with one of the face's O, as at a kink, and in a further run with one halogen. Either can give etching, which may or may not be real. Where DFT's layers of a compound film's own elements, or of Al or Zn, gather into islands, atoms also pass straight between those and the solids, which can speed etching as well as growth, though a step's values are a lone adatom's. Other atoms first have to leave theirs.", "simulation": "Our own mean-field rate equations, with 15 sites a nm² and nothing fitted to measurements, ran from the clean face for up to 100 cycles. Residues can go on building up for thousands, so even a growth that isn't marked as still changing may later fall, or stop. By-products never return, one with a metal, Si or B but no C or H leaves no faster than its vapour pressure in that functional allows (where it isn't also a reactant, and the calculated solids and 100 Pa of O2 can make it up; RPBE's is often many powers of ten above the others', and can give false etching), and the face keeps its structure. In a cycle, residues stay on top and block the face, and a solid that their chemical potentials favour is only noted. The precursor was also run by itself, on the steps that all its cycles on this face share, and once more with its metal's carbides, nitrides, oxides and phosphides free to grow and one atomic layer of the film within reach. Any carbon of its own can also become graphite, with no barrier, in a third such run, and in no other. In those three its own O, and its N except on a nitride, are crowded as its other fragments are. No other solid has a surface of its own, so the model can miss the growth of an oxide that ends a real window. The cycles ended sooner only where they repeated exactly, or were very slow to integrate. Any others are marked as still changing if their deposit varied by over 5% plus 0.005 atoms a nm² in the last 30, unless they swing. A swing's mean can depend on the time steps. The metal and each calculated compound of the film's two elements can grow, with no barrier to nucleation or to mixing, though a bare metal atom reaches a compound only through its pure solid, and one atomic layer of the earlier film can react in each cycle, or in the whole of a reactant's run by itself. Many windows rest on that depth. Si or B that nothing takes up stays adsorbed, so its dose limits itself by assumption. Bare foreign adatoms that are under 1e-20 a site name no solid, unless the face also holds islands of them, or bare carbon chains.", "crowding": "A fragment's binding weakens as in DFT's layers of it, or of one with the same two or more atoms other than H, and steeply beyond the densest, which a small cell can make too sharp for a large ligand. Any other, and NH3, is raised by the layer's spreading pressure times its van der Waals footprint, and if it's volatile by at most its binding. Any attraction in DFT's layers is left out, unless single atoms gather into islands. A gas with a calculated vapour pressure counts as volatile above 1e-4 Pa, a sharp switch that can itself start or stop the growth. Only this cycle's own layers lend their curves, so another cycle on this face may crowd the same fragment differently. A molecule that may lie on top of the layer takes almost no room, so one that evaporates slowly can pile up past a layer. A metal complex's saddle is raised as its reactants are, and any other by the mean of its two sides. There are no hydrogen bonds between unlike species, so NH3 and H2O are hindered too much. In 5678 of our rev-vdW-DF2 calculations of a fragment or a saddle in a layer of another, made after this rule was chosen, the mean rise was 0.52 eV, and 0.80 eV by this rule, whose mean error was 0.50 eV (77% of the rises' mean size). 40% of those layers were of O, CO, Cl or F, and 75% on pure metals. A full layer can jam, since a step's products need their whole size in it, which can give a false lack of growth. Growth can be very sensitive to those sizes: making one residue 7% smaller cut one cycle's a hundredfold, and giving fragments that differ only in H their own sizes, in place of one, moved some onsets by over 200 K, in several functionals alike. The model also assumes that H crowds only H, that bare metal atoms crowd only each other, that a co-reactant's own O, N, halogen, Si, B, Al or Zn species crowd only each other (but for O beside a halide or oxide precursor), and that all the rest crowd each other. In DFT's layers those groups do crowd each other. The assumption stands in for a real layer's defects and for reactions on top of it, so the groups' amounts can add up to more than a real face holds. One further run has a single group. Where a layer was calculated in two cells, and its lone fragment binds more strongly in the wider one than in the narrower, that gain is left out, as is any smaller repulsion."}, "checks_against_measurements": ["This model missed our pass mark against published processes (70% of each outcome right, and temperatures within 50 K, better than guessing their median and 75% in order). So did an earlier version, whose cases guided its changes. It ran at its own doses, on flat faces, and is fitted to no case, but wasn't built blind to any. Growth counted, self-limited or not, at any temperature that the paper tried, unless one foreign solid stayed favoured. The figures are rev-vdW-DF2's. Its new cases are too few for a pass. Of 6 processes that grew the metal, it grew it in 3, but all of those are just old cases with one more dose. In 6 that grew an oxide or a nitride, it grew no metal, but nothing else either. For 7 precursors, its temperatures of decomposition were a mean 219 K from the published ones (42% of the absolute temperature; +162 K with its sign), or 120 K (23%; +40 K) if their carbon can become graphite, against 85 K for guessing their median. Many of the published ones are only upper bounds, and one is disputed. On the old cases, which are no test of the changes, it grew the metal in 19 of the 24 that did (RPBE in 4, and rev-vdW-DF2 in 2 if every adsorbate crowds every other), and wrongly in 3 of the 11 that didn't. It was off by 78 K (16%; +58 K) in 18 lowest reported temperatures of growth, against 47 K for guessing, and by 267 K (50%; +255 K) in 8 of decomposition, or 126 K (24%; +37 K) with graphite, against 86 K. Temperatures outside 50 to 650 °C count as those ends, and without graphite 9 of the 15 precursors didn't decompose below 650 °C. Most of the processes that grew the metal burn the ligands of Ru, Rh or Ir, and none confirms the model's growth from a chloride, or of a silicide or an aluminide.", "Against the tabulated enthalpies of 26 whole reactions of 12 precursors (halides, carbonyls and RuO₄), for each molecule of precursor, the mean absolute error was 1.57 eV (47% of the mean size) in rev-vdW-DF2, 1.59 (47%) in r²SCAN+rVV10, 1.94 (57%) in optB88-vdW and 1.76 (52%) in RPBE. Every one was too far uphill in every method, so the methods' spread doesn't show this error. VASP repeated three of them in all but RPBE, and was a further 0.05 to 0.36 eV uphill (2% to 13% of the error). In rev-vdW-DF2, 93 differences between them of over 0.3 eV (5.1 on average) were 15% off, and 95% had the right sign. So rev-vdW-DF2 missed our pass mark (0.5 eV and 15%). For 3 that burn two precursors' ligands, the mean absolute error was 5.53 eV (8.9% of the mean size) in rev-vdW-DF2, 4.46 (7.1%) in r²SCAN+rVV10, 5.67 (9.1%) in optB88-vdW and 4.88 (7.8%) in RPBE. So rev-vdW-DF2 missed our pass mark (the same).", "Against 15 barriers of small molecules on Ru, Rh, Ir and NiAl, derived from measurements (three are those of functionals that match molecular beams, one of them RPBE), the mean absolute error was 0.41 eV (46% of the mean size) in rev-vdW-DF2, 0.50 (55%) in r²SCAN+rVV10, 0.35 (39%) in optB88-vdW and 0.16 (18%) in RPBE. On average rev-vdW-DF2 put the 7 from the gas 0.56 eV (77%) too low, the 5 splittings on the surface 0.29 eV (31%) too low and the 3 recombinations 0.28 eV (22%) too high. In rev-vdW-DF2, 29 differences between them of over 0.2 eV (0.87 on average) were 58% off, and 86% had the right sign. So rev-vdW-DF2 missed our pass mark (0.2 eV and 25%, with differences under 50% off and 85% right in sign). RPBE met it. Trends between faces are barely tested. No measured case had a halogen, a precursor or a large ligand, or was on Mo or a silicide.", "Against 9 binding energies of H, O and small molecules on Ru, Rh and Ir, derived from measurements, the mean absolute error was 0.33 eV (29% of the mean size) in rev-vdW-DF2, 0.49 (43%) in r²SCAN+rVV10, 0.33 (29%) in optB88-vdW and 0.29 (25%) in RPBE. In rev-vdW-DF2, all of them were too strong. RPBE's error is mostly that of NH₃ and two alkanes, which it binds too weakly or not at all. In rev-vdW-DF2, 7 differences between them of over 0.2 eV (0.61 on average) were 25% off, and 100% had the right sign. So rev-vdW-DF2 missed our pass mark (0.2 eV and 25%, with differences under 50% off and 85% right in sign). Trends between faces are barely tested. No measured case had a halogen, a precursor or a large ligand, or was on Mo or a compound."], "this_network": {"fragments": 79, "steps": {"with a saddle": 112, "with an estimated top": 1}, "layers": 16}, "how_steps_are_given": "Each functional's list is the reaction energy and the barrier (electronic, in eV), and log10 of the rate constant per second at 200, 300 and 400 °C. All are for the bare face, and count from reactants that lie apart, so crowding changes them. A rate is the constant times each reactant's coverage, and a landing's is for one site at its dose's pressure. The bonds and the prefactor are rev-vdW-DF2's, and the prefactor goes with the electronic barrier at 300 °C. The lists of fastest steps rank only scissions, chosen transfers and desorption, and not additions or most other reverse steps, which may be faster.", "cycle": {"simulation": "rev-vdW-DF2's at 400 °C", "outcome": "no growth of CoSi, with solid C favoured", "route": "A closed route for one unit of film, which doesn't run at any useful rate. It's pieced together from the commonest steps in any of that simulation's cycles, with a preference for taking up a co-reactant and for ordinary by-products.", "net": {"reaction": "Co(iPr-dad)2(g) + SiH3CH3(g) → CoSi(s) + 2 CH3CH(CH3)NCCHNC(CH3)CH3(g) + 1/2 C2H4(g) + 4 H2(g)", "electronic energy, and free energy at 200, 300 and 400 °C with each gas at 1 bar, in eV": {"rev-vdW-DF2": [3.21, -0.65, -1.31, -1.98], "r²SCAN+rVV10": [4.17, 0.32, -0.34, -1.01], "optB88-vdW": [3.58, -0.28, -0.94, -1.61], "RPBE": [2.22, -1.64, -2.3, -2.97]}, "agreement": "The functionals agree on the sign at 300 °C, where they differ by up to 1.96 eV, or 160% of its mean size.", "by_other_methods": {"about": "Enthalpy at 298 K, partly from measurement. The gases and the solid's free atoms are in each method, in Gaussians, with rev-vdW-DF2's vibrations. The atoms condense by their elements' measured enthalpies of sublimation (CRC Handbook, 2000), and a compound forms from its elements in rev-vdW-DF2. It has no spin–orbit coupling, whose lowering of a heavy atom would put deposition further downhill. No rate or simulation uses it. Against the tabulated enthalpies of 12 reductions of gaseous halides and oxides by H₂, the mean absolute error was 0.46 eV (20% of the mean size) in ωB97M-V, 0.55 (23%) in ωB97M(2) and 0.35 (15%) in CCSD(T). So ωB97M-V missed our pass mark (0.5 eV and 15%). On the 26 reactions by which the slabs' methods were checked, the mean absolute error was 0.72 eV (21% of the mean size) in ωB97M-V, 0.85 (25%) in ωB97M(2) and 0.32 (9.4%) in CCSD(T). On the 3 that burn ligands, the mean absolute error was 1.68 eV (2.7% of the mean size) in ωB97M-V, 1.68 (2.7%) in ωB97M(2) and 0.32 (2.1%) in CCSD(T) (on the 1 that gave a value). No scored case had Rh or Ir. The double hybrid ωB97M(2) can break down on Ni and Co complexes: it gives 4.0 eV for Ni(CO)4 → Ni + 4 CO, over twice CCSD(T)'s 1.9. No scored case had Co.", "enthalpy_at_25_°C_eV": {"ωB97M-V": 3.09, "ωB97M(2)": 3.39}}}, "doses": [{"dose": "Co(iPr-dad)2", "sum": "Co(iPr-dad)2(g) + Si* → CoSi(s) + 2 CH3CH(CH3)NCCHNC(CH3)CH3(g) + 2 H2(g)", "steps": [{"step": "Co(iPr-dad)2(g) → Co(iPr-dad)2*", "rev-vdW-DF2": [-2.17, 0.0, 3.6, 3.6, 3.6], "r²SCAN+rVV10": [-2.12, 0.0, 3.6, 3.6, 3.6], "optB88-vdW": [-2.29, 0.0, 3.6, 3.6, 3.6], "RPBE": [0.75, 0.75, -14.5, -13.0, -11.9]}, {"step": "Co(iPr-dad)2* → Co(iPr-dad)* + iPr-dad*", "note": "Its top is the highest of several saddles.", "rev-vdW-DF2": [-2.52, 0.0, 13.0, 13.1, 13.1], "r²SCAN+rVV10": [-2.57, 0.0, 13.0, 13.1, 13.1], "optB88-vdW": [-2.24, 0.0, 13.0, 13.1, 13.1], "RPBE": [-2.08, 0.07, 12.7, 12.8, 12.9], "bonds_at_the_saddle": "Co–N 2.72 Å", "log10_prefactor": 13.1}, {"step": "Co(iPr-dad)* → Co(CH3CH(CH3)NCHCNCH(CH3)CH3)* + H*", "rev-vdW-DF2": [-0.04, 0.68, 8.5, 9.5, 10.2], "r²SCAN+rVV10": [-0.21, 0.62, 9.1, 10.0, 10.6], "optB88-vdW": [0.11, 0.73, 7.9, 9.0, 9.8], "RPBE": [0.23, 0.36, 11.7, 12.0, 12.2], "bonds_at_the_saddle": "C–H 1.60 Å", "log10_prefactor": 15.5}, {"step": "Co(CH3CH(CH3)NCHCNCH(CH3)CH3)* → Co* + CH3CH(CH3)NCHCNCH(CH3)CH3*", "rev-vdW-DF2": [0.6, 1.19, 0.8, 3.0, 4.6], "r²SCAN+rVV10": [0.74, -1.9, 0.8, 2.7], "optB88-vdW": [0.55, 1.09, 1.9, 3.9, 5.4], "RPBE": [0.45, 0.92, 3.7, 5.4, 6.6], "bonds_at_the_saddle": "Co–C 3.60 Å", "log10_prefactor": 13.5}, {"step": "iPr-dad* → CH3CH(CH3)NCHCNCH(CH3)CH3* + H*", "rev-vdW-DF2": [-0.22, 0.49, 9.8, 10.5, 11.0], "r²SCAN+rVV10": [-0.3, 0.52, 9.4, 10.2, 10.7], "optB88-vdW": [-0.2, 0.52, 9.5, 10.2, 10.7], "RPBE": [-0.13, 0.59, 8.7, 9.6, 10.2], "bonds_at_the_saddle": "C–H 1.48 Å", "log10_prefactor": 14.8}, {"step": "CH3CH(CH3)NCHCNCH(CH3)CH3* → CH3CH(CH3)NCCHNC(CH3)CH3* + H*", "times": "2", "rev-vdW-DF2": [0.49, 0.86, 4.4, 5.8, 6.8], "r²SCAN+rVV10": [0.51, 0.88, 4.2, 5.6, 6.6], "optB88-vdW": [0.55, 0.94, 3.6, 5.1, 6.2], "RPBE": [0.67, 1.05, 2.4, 4.1, 5.4], "bonds_at_the_saddle": "C–H 1.72 Å", "log10_prefactor": 13.3}, {"step": "CH3CH(CH3)NCCHNC(CH3)CH3* → CH3CH(CH3)NCCHNC(CH3)CH3(g)", "times": "2", "rev-vdW-DF2": [3.63, 3.63, -16.4, -9.8, -5.2], "r²SCAN+rVV10": [4.07, 4.07, -21.1, -13.6, -8.4], "optB88-vdW": [3.55, 3.55, -15.5, -9.0, -4.5], "RPBE": [1.18, 1.18, 9.7, 11.8, 13.1], "log10_prefactor": 22.1}, {"step": "2 H* → H2*", "times": "2", "rev-vdW-DF2": [-0.21, 0.22, 11.6, 12.0, 12.3], "r²SCAN+rVV10": [-0.26, 0.16, 12.2, 12.5, 12.7], "optB88-vdW": [-0.2, 0.26, 11.1, 11.6, 11.9], "RPBE": [-0.21, 0.26, 11.1, 11.6, 11.9], "bonds_at_the_saddle": "H–H 1.97 Å", "log10_prefactor": 13.9}, {"step": "H2* → H2(g)", "times": "2", "rev-vdW-DF2": [0.66, 0.66, 8.5, 9.6, 10.3], "r²SCAN+rVV10": [0.83, 0.83, 6.6, 8.0, 9.0], "optB88-vdW": [0.59, 0.59, 9.2, 10.2, 10.8], "RPBE": [0.44, 0.44, 10.8, 11.5, 11.9], "log10_prefactor": 15.3}, {"step": "Co* → Co(s)", "note": "r²SCAN+rVV10's energy is left out, since the adatom's borrowed change with spin wouldn't cancel against the solid's own. That functional's simulation still uses it.", "reaction_energy_eV": {"rev-vdW-DF2": -1.12, "optB88-vdW": -1.08, "RPBE": -0.96}}, {"step": "3 Co(s) + Si* → Co3Si(s)", "times": "1/3", "reaction_energy_eV": {"rev-vdW-DF2": -0.99, "r²SCAN+rVV10": -0.61, "optB88-vdW": -0.88, "RPBE": -0.83}}, {"step": "1/2 Co3Si(s) + Si* → 3/2 CoSi(s)", "times": "2/3", "reaction_energy_eV": {"rev-vdW-DF2": -1.14, "r²SCAN+rVV10": -1.1, "optB88-vdW": -1.06, "RPBE": -1.16}}]}, {"dose": "SiH3CH3", "sum": "SiH3CH3(g) → 1/2 C2H4(g) + 2 H2(g) + Si*", "steps": [{"step": "SiH3CH3(g) → SiH3CH3*", "rev-vdW-DF2": [-1.22, 0.0, 5.1, 5.0, 5.0], "r²SCAN+rVV10": [-1.47, 0.0, 5.1, 5.0, 5.0], "optB88-vdW": [-1.11, 0.0, 5.1, 5.0, 5.0], "RPBE": [-0.52, 0.0, 5.1, 5.0, 5.0]}, {"step": "SiH3CH3* → SiH2CH3* + H*, with no saddle by assumption", "note": "Many starts of SiH3CH3* fell apart as they relaxed on the learned potential PET-MAD, so the simulation lets it split and rejoin with no saddle, beside any path that has one. DFT didn't test that.", "reaction_energy_eV": {"rev-vdW-DF2": -0.27, "r²SCAN+rVV10": -0.32, "optB88-vdW": -0.18, "RPBE": -0.16}}, {"step": "SiH2CH3* → SiHCH3* + H*", "rev-vdW-DF2": [-0.05, 0.13, 12.2, 12.4, 12.5], "r²SCAN+rVV10": [-0.12, 0.08, 12.7, 12.8, 12.8], "optB88-vdW": [0.0, 0.18, 11.7, 11.9, 12.1], "RPBE": [-0.06, 0.09, 12.6, 12.7, 12.8], "bonds_at_the_saddle": "Si–H 2.21 Å", "log10_prefactor": 13.5}, {"step": "SiHCH3* → SiCH3* + H*", "rev-vdW-DF2": [0.29, 0.29, 10.3, 10.9, 11.4], "r²SCAN+rVV10": [0.37, 0.37, 9.5, 10.2, 10.8], "optB88-vdW": [0.29, 0.29, 10.4, 11.0, 11.4], "RPBE": [0.28, 0.28, 10.5, 11.1, 11.5], "bonds_at_the_saddle": "Si–H 2.55 Å", "log10_prefactor": 13.5}, {"step": "SiCH3* → CH3* + Si*", "rev-vdW-DF2": [0.19, 0.9, 3.4, 5.0, 6.1], "r²SCAN+rVV10": [0.23, 1.08, 1.5, 3.4, 4.8], "optB88-vdW": [0.2, 0.88, 3.6, 5.2, 6.3], "RPBE": [0.33, 1.01, 2.2, 4.1, 5.3], "bonds_at_the_saddle": "C–Si 2.40 Å", "log10_prefactor": 13.0}, {"step": "CH3* → CH2* + H*", "rev-vdW-DF2": [0.46, 0.5, 8.5, 9.3, 9.9], "r²SCAN+rVV10": [0.53, 0.57, 7.9, 8.8, 9.4], "optB88-vdW": [0.46, 0.53, 8.2, 9.1, 9.7], "RPBE": [0.51, 0.57, 7.9, 8.8, 9.4], "bonds_at_the_saddle": "C–H 1.79 Å", "log10_prefactor": 13.8}, {"step": "2 CH2* → C2H4*", "times": "1/2", "rev-vdW-DF2": [-0.65, 0.44, 8.0, 8.8, 9.4], "r²SCAN+rVV10": [-0.63, 0.47, 7.7, 8.6, 9.2], "optB88-vdW": [-0.61, 0.5, 7.3, 8.3, 9.0], "RPBE": [-0.7, 0.47, 7.6, 8.5, 9.2], "bonds_at_the_saddle": "C–C 2.05 Å", "log10_prefactor": 12.7}, {"step": "C2H4* → C2H4(g)", "times": "1/2", "rev-vdW-DF2": [1.32, 1.32, 2.9, 5.2, 6.8], "r²SCAN+rVV10": [1.47, 1.47, 1.4, 3.9, 5.7], "optB88-vdW": [1.27, 1.27, 3.5, 5.7, 7.2], "RPBE": [0.69, 0.69, 9.6, 10.8, 11.5], "log10_prefactor": 16.8}, {"step": "2 H* → H2*", "times": "2", "values": "as above"}, {"step": "H2* → H2(g)", "times": "2", "values": "as above"}]}]}, "competing_reactions": {"fastest_steps_of_each_reactant_and_ligand": {"Co(iPr-dad)2*": [{"step": "Co(iPr-dad)2* → Co(iPr-dad)* + iPr-dad*", "values": "as above"}, {"step": "Co(iPr-dad)2* → Co(CH3CH(CH3)NCHCNCH(CH3)CH3)(iPr-dad)* + H*", "rev-vdW-DF2": [-2.06, 0.82, 7.6, 8.9, 9.9], "r²SCAN+rVV10": [-2.1, 0.99, 5.7, 7.4, 8.6], "optB88-vdW": [-1.91, 0.85, 7.3, 8.6, 9.6], "RPBE": [-1.4, 0.31, 13.0, 13.1, 13.1], "bonds_at_the_saddle": "C–H 1.79 Å", "log10_prefactor": 16.1}, {"step": "Co(iPr-dad)2* → Co(iPr-dad)2(g)", "rev-vdW-DF2": [2.17, 2.17, 0.0, 4.0, 6.7], "r²SCAN+rVV10": [2.12, 2.12, 0.5, 4.4, 7.1], "optB88-vdW": [2.29, 2.29, -1.3, 2.9, 5.8], "RPBE": [-0.75, 0.0, 13.0, 13.1, 13.1], "log10_prefactor": 23.0}], "SiH3CH3*": [{"step": "SiH3CH3* → SiH2CH3* + H*, with no saddle by assumption", "values": "as above"}, {"step": "SiH3CH3* → SiH2CH3* + H*", "rev-vdW-DF2": [-0.27, 0.2, 11.6, 11.9, 12.1], "r²SCAN+rVV10": [-0.32, 0.23, 11.3, 11.7, 12.0], "optB88-vdW": [-0.18, 0.23, 11.3, 11.6, 11.9], "RPBE": [-0.16, 0.22, 11.3, 11.7, 12.0], "bonds_at_the_saddle": "Si–H 2.55 Å", "log10_prefactor": 13.7}, {"step": "SiH3CH3* → SiH3CH3(g)", "rev-vdW-DF2": [1.22, 1.22, 3.9, 6.0, 7.5], "r²SCAN+rVV10": [1.47, 1.47, 1.2, 3.8, 5.6], "optB88-vdW": [1.11, 1.11, 5.0, 7.0, 8.3], "RPBE": [0.52, 0.52, 11.3, 12.2, 12.7], "log10_prefactor": 16.7}], "iPr-dad*": [{"step": "iPr-dad* → CH3CH(CH3)NCHCNCH(CH3)CH3* + H*", "values": "as above"}, {"step": "iPr-dad* → iPr-dad(g)", "rev-vdW-DF2": [2.8, 2.8, -9.3, -4.2, -0.6], "r²SCAN+rVV10": [3.16, 3.16, -13.2, -7.4, -3.4], "optB88-vdW": [2.74, 2.74, -8.7, -3.7, -0.2], "RPBE": [0.53, 0.53, 13.0, 13.1, 13.1], "log10_prefactor": 20.4}]}, "the_precursor_alone": {"about": "One dose and purge of the precursor on the clean face at 400 °C, in rev-vdW-DF2's simulation.", "gases_given_off_less_taken_up_per_nm2": {"H2(g)": 16, "HCN(g)": 5.3, "Co(iPr-dad)2(g)": -1.3, "CH3CH(CH3)NCCHNC(CH3)CH3(g)": 0.043, "iPr-dad(g)": 0.0052}, "left_on_each_nm2": {"CHCC*": 5.2, "C2*": 0.15}, "one_of_its_routes": "CoSi(s) + Co(iPr-dad)2(g) → Co2Si(s) + 4 HCN(g) + 4 CHCC* + 12 H2(g)", "steps": [{"step": "Co(iPr-dad)2(g) → Co(iPr-dad)2*", "values": "as above"}, {"step": "Co(iPr-dad)2* → Co(iPr-dad)* + iPr-dad*", "values": "as above"}, {"step": "Co(iPr-dad)* → Co(CH3CH(CH3)NCHCNCH(CH3)CH3)* + H*", "values": "as above"}, {"step": "Co(CH3CH(CH3)NCHCNCH(CH3)CH3)* → Co* + CH3CH(CH3)NCHCNCH(CH3)CH3*", "values": "as above"}, {"step": "iPr-dad* → CH3CH(CH3)NCHCNCH(CH3)CH3* + H*", "values": "as above"}, {"step": "CH3CH(CH3)NCHCNCH(CH3)CH3* → CH3CH(CH3)NCCHNC(CH3)CH3* + H*", "times": "2", "values": "as above"}, {"step": "CH3CH(CH3)NCCHNC(CH3)CH3* → CH3CH(CH3)NCCHN* + CH3CCH3*", "times": "2", "rev-vdW-DF2": [0.17, 1.3, 0.8, 3.1, 4.8], "r²SCAN+rVV10": [-0.01, 1.5, -1.4, 1.3, 3.2], "optB88-vdW": [0.18, 1.11, 2.8, 4.8, 6.2], "RPBE": [0.09, 0.84, 5.6, 7.1, 8.2], "bonds_at_the_saddle": "C–N 2.13 Å", "log10_prefactor": 14.5}, {"step": "CH3CH(CH3)NCCHN* → CH3C(CH3)NCCHN* + H*", "times": "2", "rev-vdW-DF2": [0.51, 1.0, 3.2, 4.9, 6.0], "r²SCAN+rVV10": [0.49, 0.98, 3.5, 5.1, 6.2], "optB88-vdW": [0.61, 1.13, 1.9, 3.7, 5.1], "RPBE": [0.68, 1.2, 1.2, 3.2, 4.6], "bonds_at_the_saddle": "C–H 1.68 Å", "log10_prefactor": 13.7}, {"step": "CH3C(CH3)NCCHN* → CH3C(CH2)NCCHN* + H*", "times": "2", "rev-vdW-DF2": [0.11, 0.58, 7.4, 8.3, 8.9], "r²SCAN+rVV10": [0.13, 0.58, 7.3, 8.3, 8.9], "optB88-vdW": [0.13, 0.64, 6.8, 7.8, 8.5], "RPBE": [0.29, 0.78, 5.3, 6.5, 7.5], "bonds_at_the_saddle": "C–H 1.72 Å", "log10_prefactor": 13.4}, {"step": "CH3C(CH2)NCCHN* → CH3C(CH)NCCHN* + H*", "times": "2", "rev-vdW-DF2": [0.54, 0.75, 7.2, 8.4, 9.3], "r²SCAN+rVV10": [0.6, 0.78, 6.9, 8.2, 9.1], "optB88-vdW": [0.51, 0.77, 7.0, 8.2, 9.1], "RPBE": [0.44, 0.64, 8.4, 9.4, 10.1], "bonds_at_the_saddle": "C–H 1.70 Å", "log10_prefactor": 15.0}, {"step": "CH3C(CH)NCCHN* → CH3C(CH)NC* + HCN*", "times": "2", "rev-vdW-DF2": [0.26, 1.15, 1.9, 4.0, 5.5], "r²SCAN+rVV10": [0.21, 1.18, 1.6, 3.7, 5.2], "optB88-vdW": [0.19, 1.2, 1.4, 3.5, 5.1], "RPBE": [-0.03, 1.08, 2.7, 4.6, 5.9], "bonds_at_the_saddle": "C–C 1.96 Å", "log10_prefactor": 14.1}, {"step": "CH3C(CH)NC* → CH3CCH* + CN*", "times": "2", "rev-vdW-DF2": [0.43, 0.98, 3.0, 4.7, 5.9], "r²SCAN+rVV10": [0.37, 0.94, 3.5, 5.1, 6.3], "optB88-vdW": [0.39, 1.09, 1.8, 3.7, 5.1], "RPBE": [0.35, 1.3, -0.4, 1.9, 3.5], "bonds_at_the_saddle": "N–C 2.06 Å", "log10_prefactor": 13.3}, {"step": "CH3CCH3* → CH3CCH2* + H*", "times": "2", "rev-vdW-DF2": [-0.13, 0.25, 11.3, 11.7, 12.0], "r²SCAN+rVV10": [-0.08, 0.27, 11.1, 11.5, 11.8], "optB88-vdW": [-0.14, 0.27, 11.1, 11.5, 11.8], "RPBE": [-0.11, 0.28, 11.0, 11.4, 11.7], "bonds_at_the_saddle": "C–H 1.75 Å", "log10_prefactor": 13.9}, {"step": "CH3CCH2* → CH3CCH* + H*", "times": "2", "rev-vdW-DF2": [0.71, 1.1, 2.7, 4.5, 5.8], "r²SCAN+rVV10": [0.73, 1.13, 2.4, 4.3, 5.6], "optB88-vdW": [0.72, 1.23, 1.2, 3.3, 4.8], "RPBE": [0.71, 1.24, 1.2, 3.3, 4.7], "bonds_at_the_saddle": "C–H 1.61 Å", "log10_prefactor": 14.2}, {"step": "CH3CCH* → CH3CC* + H*", "times": "4", "rev-vdW-DF2": [0.46, 0.78, 6.2, 7.4, 8.3], "r²SCAN+rVV10": [0.4, 0.72, 6.9, 8.0, 8.8], "optB88-vdW": [0.46, 0.89, 4.9, 6.4, 7.4], "RPBE": [0.34, 1.07, 3.1, 4.9, 6.1], "bonds_at_the_saddle": "C–H 1.78 Å", "log10_prefactor": 14.3}, {"step": "CH3CC* → CH2CC* + H*", "times": "4", "rev-vdW-DF2": [0.53, 0.91, 4.0, 5.5, 6.5], "r²SCAN+rVV10": [0.43, 0.82, 5.0, 6.3, 7.2], "optB88-vdW": [0.71, 1.14, 1.7, 3.5, 4.8], "RPBE": [0.86, 1.29, 0.0, 2.2, 3.7], "bonds_at_the_saddle": "C–H 1.76 Å", "log10_prefactor": 13.5}, {"step": "CH2CC* → CHCC* + H*", "times": "4", "rev-vdW-DF2": [0.18, 0.79, 5.1, 6.4, 7.3], "r²SCAN+rVV10": [0.23, 0.87, 4.2, 5.6, 6.7], "optB88-vdW": [0.18, 0.85, 4.5, 5.8, 6.8], "RPBE": [0.35, 0.99, 2.9, 4.6, 5.8], "bonds_at_the_saddle": "C–H 1.51 Å", "log10_prefactor": 13.3}, {"step": "CN* + H* → HCN*", "times": "2", "rev-vdW-DF2": [-0.12, 0.51, 7.9, 8.8, 9.5], "r²SCAN+rVV10": [-0.09, 0.52, 7.8, 8.8, 9.5], "optB88-vdW": [-0.11, 0.56, 7.3, 8.4, 9.1], "RPBE": [-0.09, 0.56, 7.3, 8.4, 9.1], "bonds_at_the_saddle": "C–H 1.51 Å", "log10_prefactor": 13.3}, {"step": "HCN* → HCN(g)", "times": "4", "rev-vdW-DF2": [1.27, 1.27, 3.6, 5.8, 7.4], "r²SCAN+rVV10": [1.48, 1.48, 1.3, 4.0, 5.8], "optB88-vdW": [1.21, 1.21, 4.3, 6.4, 7.8], "RPBE": [0.67, 0.67, 10.0, 11.1, 11.9], "log10_prefactor": 17.0}, {"step": "2 H* → H2*", "times": "12", "values": "as above"}, {"step": "H2* → H2(g)", "times": "12", "values": "as above"}, {"step": "Co* → Co(s)", "values": "as above"}, {"step": "2 CoSi(s) → Co2Si(s) + Si*", "reaction_energy_eV": {"rev-vdW-DF2": 0.94, "r²SCAN+rVV10": 0.9, "optB88-vdW": 0.84, "RPBE": 0.96}}, {"step": "Co(s) + Si* → CoSi(s)", "reaction_energy_eV": {"rev-vdW-DF2": -1.09, "r²SCAN+rVV10": -0.94, "optB88-vdW": -1.0, "RPBE": -1.05}}]}, "by_thermodynamics": {"about": "Each reactant's most favourable overall reaction by itself or with the film, whatever its rate, among the calculated solids and this network's gases, by rev-vdW-DF2's free energy at 300 °C.", "Co(iPr-dad)2": {"reaction": "7 CoSi(s) + Co(iPr-dad)2(g) → 4 Co2Si(s) + Si3N4(s) + 8 C(s) + 8 CH4(g)", "electronic energy, and free energy at 200, 300 and 400 °C with each gas at 1 bar, in eV": {"rev-vdW-DF2": [-10.19, -14.91, -15.75, -16.57], "r²SCAN+rVV10": [-11.01, -15.74, -16.58, -17.4], "optB88-vdW": [-11.07, -15.79, -16.63, -17.46], "RPBE": [-9.34, -14.06, -14.9, -15.73]}, "agreement": "The functionals agree on the sign at 300 °C, where they differ by up to 1.73 eV, or 11% of its mean size."}, "SiH3CH3": {"reaction": "SiH3CH3(g) → SiC(s) + 3 H2(g)", "electronic energy, and free energy at 200, 300 and 400 °C with each gas at 1 bar, in eV": {"rev-vdW-DF2": [-0.01, -1.2, -1.38, -1.57], "r²SCAN+rVV10": [0.08, -1.11, -1.29, -1.48], "optB88-vdW": [0.03, -1.17, -1.35, -1.53], "RPBE": [0.6, -0.59, -0.77, -0.96]}, "agreement": "The functionals agree on the sign at 300 °C, where they differ by up to 0.61 eV, or 51% of its mean size."}}, "decomposition_in_the_gas": {"method": "Single points in Gaussian bases in our DFT code, on PBE0-D3(BJ) structures, for the single steps that a search with the learned potential OrbMol-v2 found likeliest. Saddles have transition-state theory's rates, and bonds that break without one a ceiling, from rejoining at every collision. The rates are for 10 Pa of the vapour in 100 Pa of N2, and are forward ones alone, so less is lost where the products rejoin. Surfaces, chains and routes of several steps aren't counted, and can be far faster. Against 5 measured rates of silanes' and aluminium alkyls' eliminations at high pressure, the rates were off by a mean factor of 18.1 in ωB97M-V, 19.8 in PBE0-D3(BJ) and 86.0 in r²SCAN-D4. As free-energy barriers, in ωB97M-V, 8 differences between them of over 0.2 eV (0.68 on average) were 29% off, and 100% had the right sign. So ωB97M-V missed our pass mark (tenfold, with differences under 50% off and 85% right in sign). No transition metal's rate was checked, nor the slowing at low pressure. These rates aren't in the simulation.", "Co(iPr-dad)2": {"fastest_at_400_°C": "Co(iPr-dad)2 → Co(CH3CH(CH3)NCHCHNCHCH3)(iPr-dad) + CH3", "doubts": ["The total lacks Co(iPr-dad)2 → Co(CH3CH(CH3)NCHCHNH)(iPr-dad) + CH3CHCH2, which has no rate but may be faster."], "log10 of a ceiling on the calculated channels' forward rate per second at 200, 300 and 400 °C": {"ωB97M-V": [-4.6, -0.4, 2.6], "PBE0-D3(BJ)": [-3.8, 0.3, 3.2], "r²SCAN-D4": [-2.3, 1.6, 4.3], "ωB97M(2)": [-4.8, -0.5, 2.5]}}, "SiH3CH3": {"fastest_at_400_°C": "SiH3CH3 → SiHCH3 + H2", "doubts": ["This molecule is one of the check's. At 915 °C and high pressure, ωB97M-V's rate for single molecules is 1.8 times too slow."], "log10 of the calculated channels' forward rate per second at 200, 300 and 400 °C": {"ωB97M-V": [-14.1, -9.2, -5.7], "PBE0-D3(BJ)": [-12.9, -8.2, -4.9], "r²SCAN-D4": [-12.6, -7.9, -4.7], "ωB97M(2)": [-15.1, -10.0, -6.4], "CCSD(T)": [-14.6, -9.5, -6.0]}}}}, "simulated_growth": {"about": "Simulated every 25 °C. Growth is the metal's atoms a nm² in the last cycle, and counts from 0.15. It's unlimited, as in chemical vapour deposition, if it's over 30 or if a dose of the precursor by itself still deposits over a quarter as much after 200 to 1,900 s of it, on the shared steps, which lack any traps or routes that this cycle's add. That deposit may then still be changing, by tenfold or more. What one reactant deposits otherwise is named at about that share, and etching is a net loss of the metal. Such rates assume an endless supply of gas. Self-limited growth needn't be saturated, since the cycle may clear the residues that stop a reactant by itself. A window is where growth is self-limited, the metal's share of the deposit is within 9 at.% of the film's, the precursor doesn't go on depositing with its residues, and no foreign solid is named. One is named only if it's favoured at the end of every dose (in unlimited growth, of the precursor's), among the elements and the incomplete set of compounds, nearly all binary, that were calculated. The face also has to hold over one atom a nm² of each of its foreign elements, even if only in whole ligands, so a solid may be favoured within a window too. Of several, the one that gains most for each of its atoms is named, though another may be more stable. Where the cycles swing, and no solid passes that test in all of them, one that passes it in over half of them is named. Wherever growth passed those tests as self-limited, up to five cycles were also run with the precursor's dose 100 times as long, and likewise with that of any co-reactant with Al or Zn. The precursor's part of a deposit is its metal, and that co-reactant's is all the rest. Unless that part was then under 4.5 atoms a nm², or under 7.5 times the usual growth, whole runs followed with the dose 10 and 100 times as long, and one that swings gives its mean. A rise from one length to the next is steep if each usual dose's length adds over 0.15 atoms a nm², and over a quarter of the usual growth. Growth doesn't count as self-limited where that part passes 45 atoms a nm² (80 for the precursor on a metal, with a co-reactant of Si or B, or with one of Al or Zn where the precursor alone deposits under 0.15) with or after a steep rise, even if it then levels off. Where the hundredfold dose gave under 45, but over 13.5 and over 22.5 times the usual growth, a dose 1,000 times as long was run too, which counts only if its own rise is steep. All those runs start from the clean face, which a longer dose can poison sooner, so a rise can be missed. The amounts are given up to 400 °C, and not for the further runs. All four functionals put every checked deposition from a halide, a carbonyl or RuO4 too far uphill, by about half of its enthalpy's mean size, so a lack of growth, or etching, may be false even where they agree.", "doubt": "At 525 to 550 °C in optB88-vdW the deposit rises in step with the precursor's dose, though the precursor alone deposits almost nothing. That run has only the shared steps, and may crowd the precursor's own O, N or Si differently, so either result may be false. The precursor's carbon has no sink in the model's main runs, so any that stays shuts the face, and limits the growth by assumption. A lack of deposition by the precursor alone, or a window's upper end, is therefore no sign that it's stable. In the other limit, if its carbon can also become graphite with no barrier, which may be too easy, the precursor alone first goes on depositing at 275 °C in rev-vdW-DF2. Only bare C atoms and chains become graphite, so any other fragments can jam the face, and delay that by over 100 K. Growth counts as self-limited at 575 to 600 °C in optB88-vdW, but may not be saturated, since at up to 100 K less the deposit rises steeply with a longer dose.", "rev-vdW-DF2": {"outcomes": {"50 to 100 °C": "no growth of CoSi, with solid Si3N4 favoured", "125 to 575 °C": "no growth of CoSi, with solid C favoured", "600 to 650 °C": "no growth of CoSi, with solid SiC favoured"}, "°C": [100, 150, 200, 250, 300, 350, 400], "Co in a cycle": [0.0084, 0, 0, 0, 0, 0, 0], "Si in a cycle": [0.017, 0, 0, 0, 0, 0, 0], "Co from the precursor alone, with no sink for its carbon": [0.021, 0.016, 0, 0, 0, 0, 0], "Co from the precursor alone, if its residues can form solids, and its carbon graphite, with no barrier": [0.021, 0.016, 0.0053, 0.01, 0.84, 1.7, 8.8], "still_changing_in_the_last_cycle": "100 °C", "C left in broken ligands by its first dose": [14, 14, 15, 16, 16, 16, 16], "at_400_°C_where_the_cycles_give_no_growth": {"left_on_each_nm2": {"Si*": 15, "CHCC*": 5.3}}}, "r²SCAN+rVV10": {"outcomes": {"50 to 225 °C": "no growth of CoSi, with solid Si3N4 favoured", "250 to 325 °C": "no growth of CoSi, with solid SiC favoured", "350 to 400 °C": "no growth of CoSi, with solid C favoured", "425 to 650 °C": "no growth of CoSi, with solid SiC favoured"}, "°C": [100, 150, 200, 250, 300, 350, 400], "Co in a cycle": [0, 0, 0, 0, 0, 0, 0], "Si in a cycle": [0, 0.0052, 0, 0, 0, 0, 0], "Co from the precursor alone, with no sink for its carbon": [0, 0, 0.01, 0, 0, 0, 0], "Co from the precursor alone, if its residues can form solids, and its carbon graphite, with no barrier": [0, 0, 0.011, 0, 0.66, 1.7, 10], "still_changing_in_the_last_cycle": "175 °C", "C left in broken ligands by its first dose": [14, 14, 14, 14, 15, 14, 15], "at_400_°C_where_the_cycles_give_no_growth": {"left_on_each_nm2": {"Si*": 15, "CHCC*": 5.3}}}, "optB88-vdW": {"outcomes": {"50 °C": "no growth of CoSi, with solid C favoured", "75 to 125 °C": "no growth of CoSi, with solid Si3N4 favoured", "150 to 400 °C": "no growth of CoSi, with solid C favoured", "425 °C": "no growth of CoSi, with solid SiC favoured", "450 °C": "self-limited growth, off the film's composition, with solid C favoured", "475 to 550 °C": "growth, off the film's composition, with solid C favoured; the deposit rises steeply with a longer dose of Co(iPr-dad)2, to several layers", "575 °C": "self-limited growth, off the film's composition, with solid C favoured", "600 °C": "self-limited growth, off the film's composition, with solid SiC favoured", "625 to 650 °C": "no growth of CoSi, with solid SiC favoured"}, "°C": [100, 150, 200, 250, 300, 350, 400], "Co in a cycle": [0, 0, 0, 0, 0, 0, 0], "Si in a cycle": [0, 0.0098, 0, 0, 0, 0, 0], "Co from the precursor alone, with no sink for its carbon": [0.015, 0.029, 0, 0, 0, 0, 0.013], "Co from the precursor alone, if its residues can form solids, and its carbon graphite, with no barrier": [0.015, 0.029, 0, 0.0064, 0.5, 1.6, 4.6], "where_the_layer_swings_from_cycle_to_cycle_so_that_the_last_ones'_mean_is_given": "475 °C", "C left in broken ligands by its first dose": [14, 14, 13, 16, 16, 16, 16], "at_400_°C_where_the_cycles_give_no_growth": {"left_on_each_nm2": {"Si*": 15, "CHCC*": 5.4}}}, "RPBE": {"outcomes": {"50 to 500 °C": "no growth of CoSi", "525 to 625 °C": "no growth of CoSi, with solid C favoured", "650 °C": "no growth of CoSi, with solid SiC favoured"}, "°C": [100, 150, 200, 250, 300, 350, 400], "Co in a cycle": [0, 0, 0, 0, 0, 0, 0], "Si in a cycle": [0, 0, 0, 0, 0, 0, 0], "Co from the precursor alone, with no sink for its carbon": [0, 0, 0, 0, 0, 0, 0], "Co from the precursor alone, if its residues can form solids, and its carbon graphite, with no barrier": [0, 0, 0, 0, 0, 0, 0], "C left in broken ligands by its first dose": [0, 0, 0, 0, 0, 0, 0], "at_400_°C_where_the_cycles_give_no_growth": {"left_on_each_nm2": {"Si*": 14, "C2*": 0.25}}}, "rev-vdW-DF2, if every adsorbate crowds every other": {"50 to 75 °C": "no growth of CoSi, with solid C favoured", "100 °C": "no growth of CoSi", "125 °C": "no growth of CoSi, with solid C favoured", "150 to 650 °C": "no growth of CoSi"}}, "one_simulated_cycle": {"about": "Cycle 100 of rev-vdW-DF2's simulation at 400 °C, on each nm². Only the largest amounts are given.", "doses": [{"dose": "Co(iPr-dad)2", "gases_given_off_less_taken_up": {}, "left_after_its_purge": {"Si*": 15, "CHCC*": 5.3}, "change_in_solids": {}}, {"dose": "SiH3CH3", "gases_given_off_less_taken_up": {}, "left_after_its_purge": {"Si*": 15, "CHCC*": 5.3}, "change_in_solids": {}}]}, "simulated_window_up_to_400_°C": {"rev-vdW-DF2": "none", "r²SCAN+rVV10": "none", "optB88-vdW": "none", "RPBE": "none", "agreement": "No functional has one.", "rev-vdW-DF2, if every adsorbate crowds every other": "none"}}